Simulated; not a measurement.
{"formula": "C15H18N2O2", "space_group": "P-1", "property": "orbital make-up of the electronic states", "method": {"name": "r²SCAN+rVV10, with Löwdin's projections of the states", "program": "our DFT code", "known_error": "In our tests on 61 crystals, our DFT code and VASP agreed within 0.05 eV on a centre and 1 point on a share nine times in ten, but another choice of orbitals often changes a share by 10 to 60% of itself, and typically moves a centre by 0.1 eV, or by 0.3 for an early metal's d and 0.7 for a metal's p."}, "notes": ["Our DFT code projects the states on free atoms' orbitals, made orthogonal by Löwdin's method, and our own script averages over energy, so counts and shares are approximate.", "A shell's centre is the mean energy of the middle 80% of its filled states, over all its element's atoms, and its marks are the means around their 10% and 90% points. Its count includes its share of the bonds, so a formally empty shell has one too.", "Energies are from the valence-band top, and states are counted down to −12 eV. A shell may have gaps between its marks, so its centre is a mean and needn't be a level. Weight in a distant band can pull a mark far out, and the centre too.", "The shares of the highest filled and the lowest empty state are means over any states that are degenerate with them. Those within 0.3 eV can differ, since a flatter band nearby can outweigh that state.", "The rest of the states lies in shells that aren't named, such as most elements' outer s, or in no orbital, as between the atoms.", "The remaining notes are on the crystal's structure and ground state.", "In a crystal of molecules, the gap in r²SCAN+rVV10 was typically 35 to 45% narrower than by G₀W₀ in our tests."], "caution": "Some of these results are doubtful; see the notes after them.", "values": {"filled_shells": {"C 2p": {"electrons_per_atom": 2.8, "centre_eV": -4.65, "lower_mark_eV": -8.7, "upper_mark_eV": -1.0}, "H 1s": {"electrons_per_atom": 0.6, "centre_eV": -5.53, "lower_mark_eV": -9.5, "upper_mark_eV": -2.9}, "O 2p": {"electrons_per_atom": 4.7, "centre_eV": -2.84, "lower_mark_eV": -6.9, "upper_mark_eV": -0.6}, "N 2p": {"electrons_per_atom": 3.9, "centre_eV": -5.8, "lower_mark_eV": -10.3, "upper_mark_eV": -0.8}}, "shares_within_0.3_eV_of_the_valence_band_top_percent": {"C 2p": 61, "N 2p": 29, "O 2p": 7, "H 1s": 1, "the rest": 1}, "shares_within_0.3_eV_of_the_conduction_band_bottom_percent": {"C 2p": 72, "N 2p": 18, "H 1s": 5, "the rest": 5}, "shares_of_the_highest_filled_state_percent": {"C 2p": 59, "N 2p": 35, "O 2p": 4, "H 1s": 1, "the rest": 1}, "shares_of_the_lowest_empty_state_percent": {"C 2p": 74, "N 2p": 16, "H 1s": 5, "the rest": 5}}, "structure": {"cell": {"a": 8.253, "b": 9.291, "c": 9.169, "alpha": 84.91, "beta": 70.34, "gamma": 78.77}, "sites": [["C", "2i", 0.029, 0.1933, 0.0079], ["C", "2i", 0.0167, 0.6299, 0.1906], ["C", "2i", 0.0664, 0.747, 0.0889], ["C", "2i", 0.126, 0.5574, 0.2872], ["C", "2i", 0.1316, 0.4229, 0.8051], ["C", "2i", 0.1464, 0.6522, 0.4058], ["C", "2i", 0.175, 0.2496, 1.0041], ["C", "2i", 0.2287, 0.3645, 0.902], ["C", "2i", 0.2906, 0.9198, 0.6389], ["C", "2i", 0.3688, 1.0136, 0.6963], ["C", "2i", 0.3855, 0.4266, 0.8956], ["C", "2i", 0.3838, 0.1801, 0.3279], ["C", "2i", 0.3835, 0.9358, 0.2286], ["C", "2i", 0.4638, 0.2688, 0.3822], ["C", "2i", 0.4694, 0.0352, 0.2869], ["H", "2i", 0.01, 0.897, 0.9129], ["H", "2i", 0.0716, 0.4634, 0.3522], ["H", "2i", 0.0822, 0.0686, 0.6183], ["H", "2i", 0.0949, 0.8892, 0.5624], ["H", "2i", 0.1711, 0.513, 0.7252], ["H", "2i", 0.181, 0.7904, 0.0848], ["H", "2i", 0.2488, 0.2031, 0.0803], ["H", "2i", 0.2577, 0.512, 0.2129], ["H", "2i", 0.2429, 0.9744, 0.26], ["H", "2i", 0.2531, 0.2195, 0.3241], ["H", "2i", 0.3004, 0.1249, 0.7233], ["H", "2i", 0.3235, 0.7113, 0.5529], ["H", "2i", 0.3471, 0.5417, 0.9286], ["H", "2i", 0.405, 0.3807, 0.4179], ["H", "2i", 0.4373, 0.9302, 0.1021], ["H", "2i", 0.4512, 0.3665, 0.9738], ["H", "2i", 0.4069, 0.824, 0.2741], ["H", "2i", 0.4798, 0.4235, 0.7783], ["O", "2i", 0.0378, 0.7674, 0.4505], ["O", "2i", 0.2729, 0.6039, 0.4556], ["N", "2i", 0.1361, 0.9599, 0.617], ["N", "2i", 0.3768, 0.7807, 0.6041]], "relaxed_in": "r²SCAN+rVV10", "starting_structure": "a measured one from the Crystallography Open Database"}, "ground_state": {"method": "r²SCAN+rVV10", "program": "our DFT code", "energy_above_hull_meV_per_atom": 120, "magnetic_order": "none"}, "notes_on_the_results": {"notes": ["What a shell has below the lowest energy that is counted, as in the 2s bands of N, O and F, is left out, so its count can be short. That limit may run through a band here, so the marks and centres of N 2p may depend on it.", "The remaining notes are on the crystal's structure and ground state.", "Its volume ends 8% smaller than in the measured structure from which it began. The calculation leaves out thermal and zero-point expansion."]}, "run_times": {"this_property": ["Our DFT code, r²SCAN+rVV10 single point with density of states (74 atoms, 36 k-points, 336-point k-mesh for the density of states): 5.2 min on 16 vCPUs (Intel Xeon)."]}}